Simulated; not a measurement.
{"formula": "Ti3Bi", "space_group": "Cmcm", "property": "electric field gradients and quadrupole couplings", "method": {"name": "r²SCAN", "program": "dft", "known_error": "In our tests on 74 crystals, none a known magnet or with a U, 83 quadrupole couplings lay typically 10% from the measured ones, but small ones can be far off, and in four salts with nearly degenerate d orbitals Fe's Mössbauer splittings were mostly 1.6 to 3 times too large."}, "notes": ["The gradients are for atoms at rest. Vzz is the tensor's principal value of largest size. A coupling is the size of eQVzz/h, for the isotope's tabulated quadrupole moment Q (Stone, IAEA, INDC(NDS)-0833, 2021, and for Bi arXiv:2503.19488). A site's number counts its element's sites in the structure's order. The gradients are calculated with harder PAW data than usual, which can change the gradients at elements other than Bi by about a tenth.", "Spin–orbit coupling is left out, which can move the gradients at and beside Bi. In our tests it moved some heavy elements' by next to nothing, and Bi's in Bi₂Se₃ by over half.", "The gradients are those of the magnetic state, whose order, uneven filling of the orbitals or slight distortion can give a site a gradient or an asymmetry that the structure's symmetry forbids. Where it makes a site's atoms differ, the largest is given. An NQR line leaves out the hyperfine field of that order, which would split it.", "The remaining notes are on the crystal's structure and ground state.", "A non-collinear magnetic order, of which none was calculated, may be lower.", "r²SCAN can give a metal moments that are too large, or that the real one lacks, and can choose the wrong order."], "caution": "Some of these results are doubtful; see the notes after them.", "values": {"sites": {"Ti1": {"Vzz_1e21_V_per_m2": 2.22, "asymmetry": 0.27, "isotope": "49Ti", "quadrupole_coupling_size_MHz": 13.3, "highest_NQR_line_MHz": 2.83}, "Ti2": {"Vzz_1e21_V_per_m2": 3.06, "asymmetry": 0.82, "isotope": "49Ti", "quadrupole_coupling_size_MHz": 18.3, "highest_NQR_line_MHz": 3.63}, "Bi": {"Vzz_1e21_V_per_m2": 5.89, "asymmetry": 0.32, "Vzz_axis": "along a (towards a neighbouring Ti)", "isotope": "209Bi", "quadrupole_coupling_size_MHz": 60.1, "highest_NQR_line_MHz": 9.93}}}, "structure": {"cell": {"a": 6.219, "b": 10.07, "c": 4.807}, "sites": [["Ti", "4c", 0, 0.1387, 0.25], ["Ti", "8g", 0.2445, 0.9113, 0.25], ["Bi", "4c", 0, 0.6635, 0.25]], "relaxed_in": "r²SCAN", "starting_structure": "a calculated one from the Materials Project"}, "ground_state": {"method": "r²SCAN", "program": "dft", "energy_above_hull_meV_per_atom": 37, "magnetic_order": "antiferromagnetic"}, "notes_on_the_results": {"notes": ["By Löwdin's projections, Bi's p orbital along the axis of Vzz holds 1.30 electrons, and the two across it 1.32 each on average. These counts move charge from anions to cations, so they compare only between sites with like neighbours, and to about 0.03 electron. In our tests an imbalance of under 0.2 electron followed the gradient poorly.", "At Ti1 and Ti2, a coarser mesh of k-points may change the gradient by up to a quarter, or by 0.04 × 10²¹ V/m² where it is small.", "Where the asymmetry is near 1, Vzz's sign and axis say little.", "The remaining notes are on the crystal's structure and ground state.", "The crystal's relaxation began in space group P6_3/mmc with 8 atoms in the primitive cell, and didn't keep that symmetry.", "The crystal lies 37 meV per atom above another structure of this formula, one from our own calculations in space group C2/m."]}, "run_times": {"this_property": ["r²SCAN single point with electric field gradients, 2 runs (16 atoms, spin-polarised, 800 eV cutoff): 83 s (288 k-points) and 97 s (640 k-points) on 16 vCPUs (AMD EPYC).", "r²SCAN single point (16 atoms, 500 k-points, spin-polarised): 2.2 min on 16 vCPUs (AMD EPYC).", "Together these used 84 vCPU-minutes."]}}